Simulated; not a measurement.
{"material": "BeO with Zn on 50% of the cation sites, stress-free", "series": ["BeO with n Zn on cation sites, in a cell of 48 formula units, stress-free: the number n changes"], "method": "Plane-wave PAW DFT in our DFT code, with static nuclei, in a neutral periodic cell of 48 formula units, Be24Zn24O48. Structures were searched with the learned potential PET-MAD, which also proposed the steps, and relaxed on r²SCAN+rVV10's forces at the k-point (¼, ¼, ¼). Values in r²SCAN, PBEsol and LDA are each relaxed again in that functional, on its own lattice, and HSE06's are single points on the r²SCAN+rVV10 structures. Energies, gaps and charges are taken on four k-points that include Γ, after a search for lower electronic states, which also tries spin in the main method, and in the others if the gap is narrow. A gap is between the last filled and the first empty level there, a defect's included. The smooth cutoff is centred at 570 eV, or 510 eV in HSE06. The cell's size and c/a are free, and it keeps its hexagonal or cubic shape. The cations are in one fixed quasi-random arrangement. Coordinations are Hoppe's effective ones, with their weighted bond lengths. The layered structure is the wurtzite's own cell, relaxed with each column's mean buckling held at zero, so it needn't be a minimum. Rock salt and zinc blende have a quasi-random arrangement of their own. Two cells' levels are lined up by the mean electrostatic potential at their O atoms. There is no vibrational, surface or interface energy.", "known_errors": ["The checks against measurements give mean differences, for r²SCAN+rVV10 unless another method is named. Our marks were set beforehand. A value's is in brackets, and changes between compositions or stresses have to be within 50% of their size, with 80% going the right way.", "The lattice constant a, against AlScN and GaScN films: 0.8% off on 13 values (mark 1%); the changes are 31% off; 9 of 9 go the right way. This met our marks.", "The ratio c/a, against AlScN, AlBN, GaScN and ZnMgO films: 0.9% off on 20 values (mark 1.5%); the changes are 33% off; 12 of 12 go the right way. This met our marks.", "The HSE06 gap, against AlScN, AlBN, AlYN and ZnMgO films: 12% off on 13 values (mark 10%); the changes are 39% off; 7 of 8 go the right way. This missed our marks.", "The dopant's share past which rock salt is lower than wurtzite, against where it first appears in films: 33% off on 4 values (mark 25%). This missed our marks. It's 49% against 35 to 40% in AlScN, 37% against 58% in ZnMgO, and 19% against 30% in AlCrN.", "Other dopants weren't checked, nor the effects of vacancies or strain.", "VASP's r²SCAN+rVV10 differs by 1% on 7 energies (of 339 meV per formula unit on average).", "In undoped crystals, on 33 energies (of 350 meV per formula unit on average), the differences from the RPA are 3% for r²SCAN+rVV10, 5% for r²SCAN, 9% for PBEsol, 6% for LDA and 4% for HSE06.", "A doped cell's stress-free phases are searched twice, the second time harder. So a lower form may remain.", "Another quasi-random arrangement of the dopants changed 36 energies between phases by 5% on average, and 27 meV per formula unit at most."], "energy_over_the_wurtzite_phase_meV_per_formula_unit": {"layered hexagonal (held flat)": {"r²SCAN+rVV10": 245.5, "r²SCAN": 236.2, "PBEsol": 242.1, "LDA": 262.6, "HSE06": 230.9, "methods_agree_on_the_sign": "yes"}, "zinc blende": {"r²SCAN+rVV10": 10.2, "r²SCAN": 11.6, "PBEsol": 6.0, "LDA": 3.3, "HSE06": 16.5, "methods_agree_on_the_sign": "yes"}}, "lowest_of_these": {"r²SCAN+rVV10": "wurtzite", "r²SCAN": "wurtzite", "PBEsol": "wurtzite", "LDA": "wurtzite", "HSE06": "wurtzite"}, "changes": {"from": "BeO, stress-free", "the layered hexagonal (held flat) phase's energy over the wurtzite phase's, in meV per formula unit": {"r²SCAN+rVV10": -45.1, "r²SCAN": -28.8, "PBEsol": -55.4, "LDA": -72.5, "HSE06": -28.5, "methods_agree_on_the_sign": "yes"}, "the zinc blende phase's energy over the wurtzite phase's, in meV per formula unit": {"r²SCAN+rVV10": -3.4, "r²SCAN": -2.6, "PBEsol": -7.4, "LDA": -9.0, "HSE06": 0.7, "methods_agree_on_the_sign": "too close to tell"}, "the wurtzite phase's gap, in eV": {"r²SCAN+rVV10": -5.49, "r²SCAN": -5.47, "PBEsol": -5.05, "LDA": -5.3, "HSE06": -5.23, "methods_agree_on_the_sign": "yes"}, "the wurtzite phase's last filled and first empty levels, in eV": {"HSE06": [0.74, -4.48]}}, "phases": {"wurtzite": {"search": "PET-MAD relaxed 51 starts, of which 51 kept this phase, and r²SCAN+rVV10 refined 2.", "r²SCAN+rVV10": {"a_A": 2.966, "c_A": 4.757, "c_over_a": 1.604, "mean_u": 0.3795, "least_and_most_buckling_of_a_column_A": [0.41, 0.76], "volume_per_cation_site_A3": 18.13, "by_element": {"Be": {"coordination": 3.9, "bond_A": 1.67, "bader_charge_e": 1.76}, "Zn": {"coordination": 4.0, "bond_A": 1.949, "bader_charge_e": 1.29}, "O": {"coordination": 3.3, "bond_A": 1.748, "bader_charge_e": -1.52}}}, "r²SCAN": {"a_A": 2.975, "c_A": 4.768}, "PBEsol": {"a_A": 2.969, "c_A": 4.772}, "LDA": {"a_A": 2.934, "c_A": 4.724}, "gap_eV": {"r²SCAN+rVV10": 3.06, "r²SCAN": 3.09, "PBEsol": 2.47, "LDA": 2.64, "HSE06": 4.39}}, "layered hexagonal (held flat)": {"r²SCAN+rVV10": {"a_A": 3.028, "c_A": 4.786, "c_over_a": 1.581, "mean_u": 0.5, "least_and_most_buckling_of_a_column_A": [0.0, 0.0], "volume_per_cation_site_A3": 19.0, "by_element": {"Be": {"coordination": 3.0, "bond_A": 1.597, "bader_charge_e": 1.76}, "Zn": {"coordination": 3.7, "bond_A": 1.943, "bader_charge_e": 1.31}, "O": {"coordination": 2.4, "bond_A": 1.668, "bader_charge_e": -1.53}}}, "r²SCAN": {"a_A": 3.024, "c_A": 4.889}, "PBEsol": {"a_A": 3.033, "c_A": 4.795}, "LDA": {"a_A": 3.009, "c_A": 4.671}, "gap_eV": {"r²SCAN+rVV10": 2.8, "r²SCAN": 2.77, "PBEsol": 2.26, "LDA": 2.46, "HSE06": 4.15}, "last_filled_and_first_empty_levels'_shifts_from_the_wurtzite_phase_eV": {"HSE06": [0.11, -0.13]}}, "rock salt": {"search": "PET-MAD relaxed 27 starts, of which 0 kept this phase, and r²SCAN+rVV10 refined 2.", "not_found": "In r²SCAN+rVV10 it distorted past our own limit of 0.40 Å rms. It ended 0.87 Å rms from that lattice's sites. That end lies at +353.7 meV per formula unit from the wurtzite phase."}, "zinc blende": {"search": "PET-MAD relaxed 51 starts, of which 51 kept this phase, and r²SCAN+rVV10 refined 2.", "r²SCAN+rVV10": {"a_A": 4.163, "volume_per_cation_site_A3": 18.04, "by_element": {"Be": {"coordination": 3.9, "bond_A": 1.677, "bader_charge_e": 1.76}, "Zn": {"coordination": 4.0, "bond_A": 1.942, "bader_charge_e": 1.27}, "O": {"coordination": 3.3, "bond_A": 1.752, "bader_charge_e": -1.52}}}, "r²SCAN": {"a_A": 4.173}, "PBEsol": {"a_A": 4.17}, "LDA": {"a_A": 4.123}, "gap_eV": {"r²SCAN+rVV10": 2.97, "r²SCAN": 2.99, "PBEsol": 2.39, "LDA": 2.56, "HSE06": 4.28}, "last_filled_and_first_empty_levels'_shifts_from_the_wurtzite_phase_eV": {"HSE06": [0.02, -0.09]}}}, "r²SCAN+rVV10_structure_of_the_wurtzite_phase": {"cell_A": [[8.899, 0.0, 0.0], [0.0, 10.276, 0.0], [0.0, 0.0, 9.515]], "fractional_positions": {"Be": "0.9927 0.0103 0.9969; 0.1598 0.2418 0.9884; 0.9888 0.0216 0.5008; 0.1471 0.2584 0.5076; 0.9911 0.1747 0.7449; 0.1500 0.4067 0.7483; 0.9896 0.6682 0.2666; 0.9903 0.4861 0.5144; 0.9945 0.6515 0.7469; 0.3379 0.1821 0.2575; 0.5057 0.4136 0.2538; 0.5173 0.2560 0.4974; 0.5171 0.9294 0.2602; 0.5142 0.9212 0.7464; 0.8325 0.2508 0.9753; 0.6793 0.0140 0.4986; 0.8340 0.2526 0.5141; 0.6733 0.1669 0.7349; 0.8294 0.4119 0.7454; 0.6665 0.4907 0.9914; 0.8349 0.9220 0.2643; 0.6774 0.4882 0.5088; 0.8347 0.6945 0.5172; 0.6810 0.6543 0.7516", "Zn": "0.9963 0.1703 0.2480; 0.1572 0.4108 0.2520; 0.9859 0.4882 0.9934; 0.1490 0.7538 0.0089; 0.1612 0.9329 0.2447; 0.1448 0.7592 0.4957; 0.1574 0.9231 0.7528; 0.3431 0.0072 0.0104; 0.5064 0.2482 0.0010; 0.3408 0.0155 0.4878; 0.3296 0.1674 0.7325; 0.5039 0.4144 0.7427; 0.3240 0.4864 0.0046; 0.5149 0.7499 0.9924; 0.3367 0.6720 0.2562; 0.3333 0.4854 0.4956; 0.5237 0.7628 0.5085; 0.3331 0.6678 0.7441; 0.6834 0.0061 0.9985; 0.6714 0.1670 0.2536; 0.8244 0.4171 0.2584; 0.8380 0.7517 0.0098; 0.6671 0.6659 0.2516; 0.8352 0.9094 0.7253", "O": "0.9711 0.9977 0.1722; 0.1842 0.2375 0.1696; 0.9931 0.1798 0.4523; 0.1352 0.4083 0.4550; 0.9967 0.0297 0.6741; 0.1413 0.2567 0.6808; 0.9957 0.1686 0.9293; 0.1560 0.3899 0.9254; 0.9921 0.5238 0.1943; 0.1418 0.7442 0.2171; 0.9792 0.6412 0.4427; 0.1406 0.9434 0.4489; 0.9928 0.4908 0.6928; 0.1363 0.7404 0.6983; 0.9955 0.6579 0.9141; 0.1494 0.9367 0.9595; 0.3615 0.0204 0.2178; 0.4874 0.2611 0.2058; 0.3288 0.2021 0.4367; 0.5303 0.4094 0.4377; 0.3553 0.9793 0.6901; 0.5209 0.2401 0.6683; 0.3160 0.1793 0.9343; 0.5153 0.4259 0.9415; 0.3519 0.4891 0.2138; 0.5014 0.7813 0.1992; 0.3379 0.6735 0.4629; 0.5324 0.9364 0.4303; 0.3049 0.4814 0.7007; 0.5341 0.7539 0.7125; 0.3281 0.6671 0.9518; 0.5091 0.9246 0.9165; 0.6746 0.9850 0.1998; 0.8306 0.2557 0.1499; 0.6761 0.1753 0.4563; 0.8329 0.4083 0.4628; 0.6568 0.0101 0.6764; 0.8321 0.2524 0.6879; 0.6839 0.1749 0.9102; 0.8106 0.4029 0.9202; 0.6466 0.4920 0.1716; 0.8499 0.7629 0.2157; 0.6850 0.6413 0.4541; 0.8371 0.9488 0.4381; 0.6853 0.5026 0.6817; 0.8364 0.7215 0.6809; 0.6798 0.6408 0.9272; 0.8603 0.9226 0.9291"}}, "run_times": ["one phase's search with PET-MAD, and its r²SCAN+rVV10 relaxations in our DFT code, 6 runs (96 atoms): 78 to 663 s each on 8 vCPUs (AMD EPYC 9755, Intel Xeon).", "one route's r²SCAN+rVV10 relaxations and elastic bands in our DFT code, with starts and steps from PET-MAD (96 atoms): 780 s on 8 vCPUs (AMD EPYC 9755).", "r²SCAN+rVV10 single points in our DFT code, with a search for lower electronic states and Bader charges (96 atoms): 447 s on 8 vCPUs (AMD EPYC 9755).", "the phases, bands and saddle relaxed again in r²SCAN, in our DFT code, with steps from PET-MAD (96 atoms): 605 s on 8 vCPUs (AMD EPYC 9755).", "r²SCAN single points in our DFT code, with a search for lower electronic states (96 atoms): 99 s on 8 vCPUs (AMD EPYC 9755).", "the phases, bands and saddle relaxed again in PBEsol, in our DFT code, with steps from PET-MAD (96 atoms): 343 s on 8 vCPUs (AMD EPYC 9755).", "PBEsol single points in our DFT code, with a search for lower electronic states (96 atoms): 66 s on 8 vCPUs (AMD EPYC 9755).", "the phases, bands and saddle relaxed again in LDA, in our DFT code, with steps from PET-MAD (96 atoms): 404 s on 8 vCPUs (AMD EPYC 9755).", "LDA single points in our DFT code, with a search for lower electronic states (96 atoms): 71 s on 8 vCPUs (AMD EPYC 9755).", "HSE06 single points in our DFT code, with a search for lower electronic states (96 atoms): 28 s on one H100."]}